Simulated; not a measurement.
{"formula": "Cs2ZrBr5Cl", "space_group": "I4mm", "property": "electric field gradients and quadrupole couplings", "method": {"name": "r²SCAN+rVV10", "program": "dft", "known_error": "In our tests on 74 crystals, 83 quadrupole couplings of various elements lay typically 10% from the measured ones, and within 25% four times in five, though small ones can be far off."}, "notes": ["The gradients are for atoms at rest. Vzz is the tensor's principal value of largest size. A coupling is the size of eQVzz/h, for the isotope's tabulated quadrupole moment Q (Stone, IAEA, INDC(NDS)-0833, 2021). A site's number counts its element's sites in the structure's order.", "The remaining notes are on the crystal's structure and ground state.", "The gap of a halide in r²SCAN+rVV10 is typically 25 to 35% too narrow, by our tests."], "structure": {"cell": {"a": 7.586, "c": 10.707}, "sites": [["Cs", "4b", 0, 0.5, 0], ["Zr", "2a", 0, 0, 0.2479], ["Br", "2a", 0, 0, 0.4944], ["Br", "8c", 0.2456, 0.2456, 0.2503], ["Cl", "2a", 0, 0, 0.0181]], "relaxed_in": "r²SCAN+rVV10", "starting_structure": "a calculated one from the Alexandria database"}, "values": {"sites": {"Cs": {"Vzz_1e21_V_per_m2": 1.05, "asymmetry": 0.14, "isotope": "133Cs", "quadrupole_coupling_size_MHz": 0.087, "highest_NQR_line_MHz": 0.019}, "Zr": {"Vzz_1e21_V_per_m2": -1.97, "asymmetry": 0.0, "isotope": "91Zr", "quadrupole_coupling_size_MHz": 8.39, "highest_NQR_line_MHz": 2.52}, "Br1": {"Vzz_1e21_V_per_m2": 10.8, "asymmetry": 0.0, "isotope": "79Br", "quadrupole_coupling_size_MHz": 80.3, "highest_NQR_line_MHz": 40.1}, "Br2": {"Vzz_1e21_V_per_m2": 11.2, "asymmetry": 0.02, "isotope": "79Br", "quadrupole_coupling_size_MHz": 83.8, "highest_NQR_line_MHz": 41.9}, "Cl": {"Vzz_1e21_V_per_m2": 4.36, "asymmetry": 0.0, "Vzz_axis": "along c (towards a neighbouring Zr)", "isotope": "35Cl", "quadrupole_coupling_size_MHz": 8.62, "highest_NQR_line_MHz": 4.31}}}, "ground_state": {"method": "r²SCAN+rVV10", "program": "dft", "energy_above_hull_meV_per_atom": 2, "magnetic_order": "none"}, "notes_on_the_results": {"notes": ["By Löwdin's projections, Cl's p orbital along the axis of Vzz holds 1.75 electrons, and the two across it 1.83 each on average. These counts move charge from anions to cations, so they compare only between sites with like neighbours, and to about 0.03 electron. In our tests an imbalance of under 0.2 electron followed the gradient poorly."]}, "run_times": {"this_property": ["r²SCAN+rVV10 single point with electric field gradients (9 atoms, 5×5×5 k-mesh): 21 s on 4 vCPUs (Intel Xeon).", "r²SCAN+rVV10 single point (9 atoms, 5×5×5 k-mesh): 29 s on 4 vCPUs (Intel Xeon).", "Together these used 3.3 vCPU-minutes."]}}